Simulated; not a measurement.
{"series": "On SnF₄(001), one Sn atom takes one acnac after another", "what_changes": "their number", "about": "These values are gathered from the members' own records, and the series may have further members that aren't given here. A pair of members is compared in the methods that have both. The methods disagree on it if two put it in opposite orders, each by more than any stated margin, and it's otherwise too close to tell if one is within that margin. Signs are counted likewise. A percentage is null where the mean size is within the margin. Agreement between methods doesn't show that they're right.", "quantities": [{"quantity": "the energy to take up the last ligand from its acid, in eV", "methods_and_checks": ["A model of a step in thermal atomic layer etching. Materials and reagents are varied systematically, so this pair needn't be a known or workable etch. Each value is the energy of its equation's right side less the left, so a large positive one is a very unfavourable step. What isn't in square brackets is a gas. Each gas is the one written molecule, though some would condense or form dimers, as those of Al and Ga do strongly. Plane-wave PAW DFT, with no zero-point terms. Learned potentials proposed the structures, r²SCAN+rVV10 converged them, and any other method is a single point on those. RPBE has no dispersion term, so can put a state that dispersion binds, as it does a large adsorbed molecule, far too high. This sort missed our check against the temperatures at which chlorosilanes and TiCl₄ begin to etch fluoride powders, which tests only an order. Over 17 cases, the energy of an atom's whole removal from one flat face in r²SCAN+rVV10 put 28 of 38 like pairs (74%) in the measured order, where the mark was 75% and chance gives 50%. Those cases rest on seven slabs, and no other ligand or sort of surface was tested. With two or more ligands on the atom, one search alone can miss a far lower form. "], "members": [{"member": "1", "note": "[surface] + Hacnac → [Sn with 1 acnac] + HF. acnac is 4-iminopent-2-en-2-olate.", "r²SCAN+rVV10": -0.79, "HSE06-D3(BJ)": -0.76, "rev-vdW-DF2": -0.79, "RPBE": -0.03, "ωB97M-V": -0.87}, {"member": "2", "note": "[Sn with 1 acnac] + Hacnac → [Sn with 2 acnac] + HF. With 2 acnac, the Sn atom has moved 2.9 Å from its site, and is already partly removed. acnac is 4-iminopent-2-en-2-olate.", "r²SCAN+rVV10": -0.17, "HSE06-D3(BJ)": -0.41, "rev-vdW-DF2": -0.36, "RPBE": -0.22, "ωB97M-V": -0.28}, {"member": "3", "note": "[Sn with 2 acnac] + Hacnac → [Sn with 3 acnac] + HF. With 2 acnac, the Sn atom has moved 2.9 Å from its site, and is already partly removed. With 3 acnac, the Sn atom has moved 3.3 Å from its site, and is already partly removed. acnac is 4-iminopent-2-en-2-olate. By a learned potential, the surface with 3 acnac on its Sn atom and 3 F fewer is metastable by about 0.5 eV.", "r²SCAN+rVV10": -0.08, "HSE06-D3(BJ)": -0.04, "rev-vdW-DF2": -0.1, "RPBE": 1.02, "ωB97M-V": -0.23}], "agreement": {"margin": 0.03, "all methods but RPBE": {"on_each_member's_sign": {"agree": 3, "disagree": 0}, "on_each_pair's_order": {"agree": 3, "disagree": 0}}, "all methods": {"on_each_member's_sign": {"agree": 1, "disagree": 1, "too_close_to_tell": 1}, "on_each_pair's_order": {"agree": 2, "disagree": 1}}, "HSE06-D3(BJ) against r²SCAN+rVV10": {"on_each_member's_sign": {"agree": 3, "disagree": 0}, "on_each_pair's_order": {"agree": 3, "disagree": 0}, "mean_difference": -0.0567, "mean_absolute_difference_as_percent_of_the_mean_size": 29.8, "mean_absolute_difference_in_changes_between_members_as_percent_of_their_mean_size": 39.4}, "rev-vdW-DF2 against r²SCAN+rVV10": {"on_each_member's_sign": {"agree": 3, "disagree": 0}, "on_each_pair's_order": {"agree": 3, "disagree": 0}, "mean_difference": -0.07, "mean_absolute_difference_as_percent_of_the_mean_size": 20.2, "mean_absolute_difference_in_changes_between_members_as_percent_of_their_mean_size": 26.8}, "ωB97M-V against r²SCAN+rVV10": {"on_each_member's_sign": {"agree": 3, "disagree": 0}, "on_each_pair's_order": {"agree": 3, "disagree": 0}, "mean_difference": -0.113, "mean_absolute_difference_as_percent_of_the_mean_size": 32.7, "mean_absolute_difference_in_changes_between_members_as_percent_of_their_mean_size": 9.9}, "RPBE against r²SCAN+rVV10": {"on_each_member's_sign": {"agree": 1, "disagree": 1, "too_close_to_tell": 1}, "on_each_pair's_order": {"agree": 2, "disagree": 1}, "mean_difference": 0.603, "mean_absolute_difference_as_percent_of_the_mean_size": 183.7, "mean_absolute_difference_in_changes_between_members_as_percent_of_their_mean_size": 162.0}}}, {"quantity": "the energy for the atom to leave with its ligands, in eV", "methods_and_checks": ["A model of a step in thermal atomic layer etching. Materials and reagents are varied systematically, so this pair needn't be a known or workable etch. Each value is the energy of its equation's right side less the left, so a large positive one is a very unfavourable step. What isn't in square brackets is a gas. Each gas is the one written molecule, though some would condense or form dimers, as those of Al and Ga do strongly. Plane-wave PAW DFT, with no zero-point terms. Learned potentials proposed the structures, r²SCAN+rVV10 converged them, and any other method is a single point on those. RPBE has no dispersion term, so can put a state that dispersion binds, as it does a large adsorbed molecule, far too high. This sort missed our check against the temperatures at which chlorosilanes and TiCl₄ begin to etch fluoride powders, which tests only an order. Over 17 cases, the energy of an atom's whole removal from one flat face in r²SCAN+rVV10 put 28 of 38 like pairs (74%) in the measured order, where the mark was 75% and chance gives 50%. Those cases rest on seven slabs, and no other ligand or sort of surface was tested. With two or more ligands on the atom, one search alone can miss a far lower form. "], "members": [{"member": "1", "note": "[Sn with 1 acnac] → [vacancy] + SnF₃(acnac).", "r²SCAN+rVV10": 4.65, "HSE06-D3(BJ)": 4.11, "rev-vdW-DF2": 3.5, "RPBE": 1.2, "ωB97M-V": 4.47}, {"member": "2", "note": "[Sn with 2 acnac] → [vacancy] + SnF₂(acnac)₂. With 2 acnac, the Sn atom has moved 2.9 Å from its site, and is already partly removed.", "r²SCAN+rVV10": 4.43, "HSE06-D3(BJ)": 4.16, "rev-vdW-DF2": 3.58, "RPBE": 1.44, "ωB97M-V": 4.33}, {"member": "3", "note": "[Sn with 3 acnac] → [vacancy] + SnF(acnac)₃. With 3 acnac, the Sn atom has moved 3.3 Å from its site, and is already partly removed. By a learned potential, the surface with 3 acnac on its Sn atom and 3 F fewer is metastable by about 0.5 eV.", "r²SCAN+rVV10": 5.36, "HSE06-D3(BJ)": 5.03, "rev-vdW-DF2": 4.52, "RPBE": 1.66, "ωB97M-V": 5.36}], "agreement": {"margin": 0.03, "all methods but RPBE": {"on_each_member's_sign": {"agree": 3, "disagree": 0}, "on_each_pair's_order": {"agree": 2, "disagree": 1}}, "all methods": {"on_each_member's_sign": {"agree": 3, "disagree": 0}, "on_each_pair's_order": {"agree": 2, "disagree": 1}}, "HSE06-D3(BJ) against r²SCAN+rVV10": {"on_each_member's_sign": {"agree": 3, "disagree": 0}, "on_each_pair's_order": {"agree": 2, "disagree": 1}, "mean_difference": -0.38, "mean_absolute_difference_as_percent_of_the_mean_size": 7.9, "mean_absolute_difference_in_changes_between_members_as_percent_of_their_mean_size": 29.0}, "rev-vdW-DF2 against r²SCAN+rVV10": {"on_each_member's_sign": {"agree": 3, "disagree": 0}, "on_each_pair's_order": {"agree": 2, "disagree": 1}, "mean_difference": -0.947, "mean_absolute_difference_as_percent_of_the_mean_size": 19.7, "mean_absolute_difference_in_changes_between_members_as_percent_of_their_mean_size": 33.3}, "ωB97M-V against r²SCAN+rVV10": {"on_each_member's_sign": {"agree": 3, "disagree": 0}, "on_each_pair's_order": {"agree": 3, "disagree": 0}, "mean_difference": -0.0933, "mean_absolute_difference_as_percent_of_the_mean_size": 1.9, "mean_absolute_difference_in_changes_between_members_as_percent_of_their_mean_size": 19.4}, "RPBE against r²SCAN+rVV10": {"on_each_member's_sign": {"agree": 3, "disagree": 0}, "on_each_pair's_order": {"agree": 2, "disagree": 1}, "mean_difference": -3.38, "mean_absolute_difference_as_percent_of_the_mean_size": 70.2, "mean_absolute_difference_in_changes_between_members_as_percent_of_their_mean_size": 76.3}}}, {"quantity": "the energy of the whole removal from this site, in eV", "methods_and_checks": ["A model of a step in thermal atomic layer etching. Materials and reagents are varied systematically, so this pair needn't be a known or workable etch. Each value is the energy of its equation's right side less the left, so a large positive one is a very unfavourable step. What isn't in square brackets is a gas. Each gas is the one written molecule, though some would condense or form dimers, as those of Al and Ga do strongly. Plane-wave PAW DFT, with no zero-point terms. Learned potentials proposed the structures, r²SCAN+rVV10 converged them, and any other method is a single point on those. RPBE has no dispersion term, so can put a state that dispersion binds, as it does a large adsorbed molecule, far too high. This sort missed our check against the temperatures at which chlorosilanes and TiCl₄ begin to etch fluoride powders, which tests only an order. Over 17 cases, the energy of an atom's whole removal from one flat face in r²SCAN+rVV10 put 28 of 38 like pairs (74%) in the measured order, where the mark was 75% and chance gives 50%. Those cases rest on seven slabs, and no other ligand or sort of surface was tested. With two or more ligands on the atom, one search alone can miss a far lower form. "], "members": [{"member": "1", "note": "[surface] + Hacnac → [vacancy] + SnF₃(acnac) + HF.", "r²SCAN+rVV10": 3.86, "HSE06-D3(BJ)": 3.36, "rev-vdW-DF2": 2.72, "RPBE": 1.16, "ωB97M-V": 3.59}, {"member": "2", "note": "[surface] + 2 Hacnac → [vacancy] + SnF₂(acnac)₂ + 2 HF.", "r²SCAN+rVV10": 3.46, "HSE06-D3(BJ)": 2.99, "rev-vdW-DF2": 2.42, "RPBE": 1.18, "ωB97M-V": 3.18}, {"member": "3", "note": "[surface] + 3 Hacnac → [vacancy] + SnF(acnac)₃ + 3 HF.", "r²SCAN+rVV10": 4.32, "HSE06-D3(BJ)": 3.83, "rev-vdW-DF2": 3.27, "RPBE": 2.42, "ωB97M-V": 3.97}], "agreement": {"margin": 0.03, "all methods but RPBE": {"on_each_member's_sign": {"agree": 3, "disagree": 0}, "on_each_pair's_order": {"agree": 3, "disagree": 0}}, "all methods": {"on_each_member's_sign": {"agree": 3, "disagree": 0}, "on_each_pair's_order": {"agree": 2, "disagree": 0, "too_close_to_tell": 1}}, "HSE06-D3(BJ) against r²SCAN+rVV10": {"on_each_member's_sign": {"agree": 3, "disagree": 0}, "on_each_pair's_order": {"agree": 3, "disagree": 0}, "mean_difference": -0.487, "mean_absolute_difference_as_percent_of_the_mean_size": 12.5, "mean_absolute_difference_in_changes_between_members_as_percent_of_their_mean_size": 3.5}, "rev-vdW-DF2 against r²SCAN+rVV10": {"on_each_member's_sign": {"agree": 3, "disagree": 0}, "on_each_pair's_order": {"agree": 3, "disagree": 0}, "mean_difference": -1.08, "mean_absolute_difference_as_percent_of_the_mean_size": 27.7, "mean_absolute_difference_in_changes_between_members_as_percent_of_their_mean_size": 11.6}, "ωB97M-V against r²SCAN+rVV10": {"on_each_member's_sign": {"agree": 3, "disagree": 0}, "on_each_pair's_order": {"agree": 3, "disagree": 0}, "mean_difference": -0.3, "mean_absolute_difference_as_percent_of_the_mean_size": 7.7, "mean_absolute_difference_in_changes_between_members_as_percent_of_their_mean_size": 9.3}, "RPBE against r²SCAN+rVV10": {"on_each_member's_sign": {"agree": 3, "disagree": 0}, "on_each_pair's_order": {"agree": 2, "disagree": 0, "too_close_to_tell": 1}, "mean_difference": -2.29, "mean_absolute_difference_as_percent_of_the_mean_size": 59.1, "mean_absolute_difference_in_changes_between_members_as_percent_of_their_mean_size": 93.0}}}, {"quantity": "the energy of the whole removal from the bulk crystal, in eV", "methods_and_checks": ["A model of a step in thermal atomic layer etching. Materials and reagents are varied systematically, so this pair needn't be a known or workable etch. Each value is the energy of its equation's right side less the left, so a large positive one is a very unfavourable step. What isn't in square brackets is a gas. Each gas is the one written molecule, though some would condense or form dimers, as those of Al and Ga do strongly. Plane-wave PAW DFT, with no zero-point terms. Learned potentials proposed the structures, r²SCAN+rVV10 converged them, and any other method is a single point on those. RPBE has no dispersion term, so can put a state that dispersion binds, as it does a large adsorbed molecule, far too high. This sort missed our check against the temperatures at which chlorosilanes and TiCl₄ begin to etch fluoride powders, which tests only an order. Over 17 cases, the energy of an atom's whole removal from one flat face in r²SCAN+rVV10 put 28 of 38 like pairs (74%) in the measured order, where the mark was 75% and chance gives 50%. Those cases rest on seven slabs, and no other ligand or sort of surface was tested. With two or more ligands on the atom, one search alone can miss a far lower form. "], "members": [{"member": "1", "note": "[Sn's share of the crystal] + Hacnac → SnF₃(acnac) + HF.", "r²SCAN+rVV10": 1.42, "HSE06-D3(BJ)": 1.06, "rev-vdW-DF2": 0.91, "RPBE": -0.01, "ωB97M-V": 1.26}, {"member": "2", "note": "[Sn's share of the crystal] + 2 Hacnac → SnF₂(acnac)₂ + 2 HF.", "r²SCAN+rVV10": 1.03, "HSE06-D3(BJ)": 0.69, "rev-vdW-DF2": 0.61, "RPBE": 0.01, "ωB97M-V": 0.84}, {"member": "3", "note": "[Sn's share of the crystal] + 3 Hacnac → SnF(acnac)₃ + 3 HF.", "r²SCAN+rVV10": 1.88, "HSE06-D3(BJ)": 1.53, "rev-vdW-DF2": 1.46, "RPBE": 1.24, "ωB97M-V": 1.64}], "agreement": {"margin": 0.03, "all methods but RPBE": {"on_each_member's_sign": {"agree": 3, "disagree": 0}, "on_each_pair's_order": {"agree": 3, "disagree": 0}}, "all methods": {"on_each_member's_sign": {"agree": 1, "disagree": 0, "too_close_to_tell": 2}, "on_each_pair's_order": {"agree": 2, "disagree": 0, "too_close_to_tell": 1}}, "HSE06-D3(BJ) against r²SCAN+rVV10": {"on_each_member's_sign": {"agree": 3, "disagree": 0}, "on_each_pair's_order": {"agree": 3, "disagree": 0}, "mean_difference": -0.35, "mean_absolute_difference_as_percent_of_the_mean_size": 24.2, "mean_absolute_difference_in_changes_between_members_as_percent_of_their_mean_size": 2.4}, "rev-vdW-DF2 against r²SCAN+rVV10": {"on_each_member's_sign": {"agree": 3, "disagree": 0}, "on_each_pair's_order": {"agree": 3, "disagree": 0}, "mean_difference": -0.45, "mean_absolute_difference_as_percent_of_the_mean_size": 31.2, "mean_absolute_difference_in_changes_between_members_as_percent_of_their_mean_size": 10.6}, "ωB97M-V against r²SCAN+rVV10": {"on_each_member's_sign": {"agree": 3, "disagree": 0}, "on_each_pair's_order": {"agree": 3, "disagree": 0}, "mean_difference": -0.197, "mean_absolute_difference_as_percent_of_the_mean_size": 13.6, "mean_absolute_difference_in_changes_between_members_as_percent_of_their_mean_size": 9.4}, "RPBE against r²SCAN+rVV10": {"on_each_member's_sign": {"agree": 1, "disagree": 0, "too_close_to_tell": 2}, "on_each_pair's_order": {"agree": 2, "disagree": 0, "too_close_to_tell": 1}, "mean_difference": -1.03, "mean_absolute_difference_as_percent_of_the_mean_size": 71.4, "mean_absolute_difference_in_changes_between_members_as_percent_of_their_mean_size": 92.9}}}]}